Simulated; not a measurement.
{"material": "amorphous Si₉₅Mg₅ oxide", "nominal_atomic_percent": {"Mg": 1.69, "O": 66.1, "Si": 32.2}, "how_its_cells_were_made": "The learned potential PET-MAD-S 1.6 cooled 6 melts of about 100 atoms (starting temperature 4000 to 4500 K) at 88 to 99 K/ps, with its pressure corrected to DFT's, to 45% of their starting temperature, and then to 300 K in a few ps. VASP, in r²SCAN+rVV10 without spin, then relaxed each glass's atoms and volume at 0 K. Springs kept the hot anions from pairing. So fast a quench leaves more disorder than a real glass has, and the composition may really crystallise or unmix.", "cells": 6, "density": {"method": "The volume that VASP's r²SCAN+rVV10 gave after the learned potential's quench.", "known_error": "It was 4% from the measured density (root mean square) in 45 oxide glasses and dense films.", "g_per_cm3": 2.24}, "thermal_conductivity": {"method": "Calculated by the harmonic theory of Allen and Feldman, in r²SCAN+rVV10 without spin, by our plane-wave PAW DFT code. That relaxed each cell's atoms again at its volume, to 0.003 eV/Å, and found its force constants by perturbation theory, at 500 eV and Γ. They were interpolated to 4×4×4 wavevectors, with the long-ranged forces of the Born charges. A mode's diffusivity sums its couplings to the others by the heat flux, and we gave that sum's delta function a Gaussian's standard deviation of 1.5 meV, which is four spacings of the lower half of the modes. The modes have Bose–Einstein statistics, and the structure is frozen at every temperature. Anharmonicity, the long free paths of sound waves, any electrons' heat and a film's interfaces are left out.", "known_error": "It usually reads low, and it failed its check on films. For about 55 bulk oxide glasses at room temperature, it gave a median 0.8 of the measured value, and 0.65 to 1.1 for eight in ten. About a quarter of those were measured as diffusivities, which we multiplied by our own heat capacities. For 19 oxide and nitride films the median was 0.8 too, but that range was 0.5 to 1.6, and it predicted the changes between one laboratory's films no better than assuming none. In–Zn and In–Ga–Zn oxides read 0.45 to 0.75, and no oxide of Hf or Zr could be checked. Other temperatures are nearly unchecked, and the cold values can be much lower still, as Si₃N₄'s was at 100 K.", "numerical_tests": "In tests on three to fourteen oxide cells each, other k-points, a higher cutoff or HSE06 moved the value at 300 K by under 2%. Twice the atoms moved Al₂O₃'s by 2%, and SiO₂'s by −1 ± 8%. VASP's force constants, with our own sum, agreed within 3% in two cells.", "at_300_k_w_per_m_k": 0.964, "its_standard_error_over_the_cells": 0.03, "by_cell_at_300_k_w_per_m_k": {"1": 1.06, "2": 1.04, "3": 0.87, "4": 0.967, "5": 0.871, "6": 0.972}, "thermal_diffusivity_at_300_k_mm2_per_s": 0.581, "by_temperature_w_per_m_k": {"100 K": 0.481, "150 K": 0.669, "200 K": 0.799, "250 K": 0.894, "300 K": 0.964, "400 K": 1.06, "500 K": 1.12, "600 K": 1.16}}, "minimum_thermal_conductivity": {"method": "Cahill and Pohl's formula, for comparison, with the speeds of sound from Voigt's averages of VASP's r²SCAN+rVV10 elastic constants. For those a learned potential proposed how the ions follow a strain.", "known_error": "For about 75 oxides and nitrides, the value at 300 K was a median 1.0 times the measured one, and 0.7 to 1.6 for eight in ten. Such cells' Young's moduli average about a fifth under the measured ones, so the speeds are probably a tenth low.", "longitudinal_and_transverse_speeds_km_per_s": [6.05, 3.65], "at_300_k_w_per_m_k": 1.1, "at_high_temperature_w_per_m_k": 1.2}, "thermodynamics": {"method": "Our harmonic sums over the same r²SCAN+rVV10 modes of our DFT code, at constant volume.", "known_error": "They weren't checked against measurements. They leave out anharmonicity, expansion, the glass transition and the configurational entropy.", "heat_capacity_j_per_g_k": {"100 K": 0.262, "150 K": 0.414, "200 K": 0.541, "250 K": 0.648, "300 K": 0.739, "400 K": 0.878, "500 K": 0.973, "600 K": 1.04}, "vibrational_entropy_at_300_k_j_per_k_and_mole_of_atoms": 14.1, "zero_point_energy_mev_per_atom": 104.0}, "vibrations": {"method": "Our sums over the same harmonic r²SCAN+rVV10 modes and Allen–Feldman diffusivities of our DFT code, with the cells pooled. A participation ratio is 1 where all atoms share a mode's energy equally.", "known_error": "They weren't checked against measurements. In four cells of various glasses, VASP's wavenumbers agreed within about 5 cm⁻¹ (root mean square). So small a cell describes the lowest band poorly, and overstates a localised mode's participation ratio.", "columns": ["per cent of the modes", "their mean diffusivity in mm²/s", "per cent of the conductivity at 300 K", "their mean participation ratio at Γ", "per cent of the infrared intensity at Γ, by the Born charges of every cell"], "by_wavenumber_per_cm": {"0 to 100": [6.1, 1.031, 18.0, 0.51, 0.1], "100 to 200": [11.2, 0.884, 27.5, 0.5, 0.3], "200 to 300": [11.8, 0.669, 20.4, 0.48, 1.1], "300 to 400": [13.4, 0.505, 15.6, 0.5, 3.5], "400 to 500": [12.2, 0.343, 8.4, 0.46, 11.8], "500 to 600": [5.2, 0.28, 2.5, 0.41, 2.4], "600 to 700": [4.8, 0.395, 2.6, 0.38, 2.1], "700 to 800": [6.1, 0.333, 2.2, 0.32, 3.9], "800 to 900": [7.4, 0.177, 1.2, 0.25, 5.6], "900 to 1000": [2.8, 0.052, 0.1, 0.07, 10.6], "1000 to 1100": [8.6, 0.162, 0.7, 0.22, 42.3], "1100 to 1200": [7.3, 0.263, 0.7, 0.23, 13.1], "1200 to 1300": [3.0, 0.24, 0.2, 0.12, 3.5]}}, "dielectric_response": {"method": "Perturbation theory in r²SCAN+rVV10 by our DFT code, on a shifted 2×2×2 mesh, with the ions' part from the harmonic modes at Γ. One soft mode can dominate that part in a cell, so these are medians over every cell.", "known_error": "These weren't themselves checked against measurements. In 356 oxide cells both constants were a median 2% above those of a method in VASP, whose static constant erred by about 25% against measured oxides. That one was 1.6 to 1.8 times too high for five of nine films with much La or Zr, and only 0.4 to 0.6 of the four highest measured constants, those of Nb₂O₅, SrTa₂O₆, LaLuO₃ and a bismuth borate.", "electronic_dielectric_constant": 2.17, "static_dielectric_constant": 4.09, "mean_born_charges_e": {"Mg": 1.98, "O": -1.61, "Si": 3.21}}, "run_times": ["r²SCAN+rVV10 relaxation, perturbation theory with a field and Allen–Feldman sums in our DFT code, 6 runs (100 to 101 atoms): 383 to 620 s each on 16 vCPUs (AMD EPYC)."]}